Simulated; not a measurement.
{"formula": "(H3O)K(HSO4)2", "space_group": "P2_1/c", "property": "band gap", "method": {"name": "HSE06, without phonons or spin–orbit coupling, but for the values that name the coupling", "program": "dft"}, "structure": {"cell": {"a": 7.213, "b": 13.502, "c": 8.48, "beta": 105.89}, "sites": [["K", "4e", 0.0942, 0.0291, 0.2756], ["H", "4e", 0.1633, 0.7271, 0.9678], ["H", "4e", 0.2998, 0.2234, 0.5498], ["H", "4e", 0.3751, 0.5707, 0.485], ["H", "4e", 0.4426, 0.2073, 0.2017], ["H", "4e", 0.4524, 0.1692, 0.715], ["S", "4e", 0.0155, 0.7027, 0.622], ["S", "4e", 0.4011, 0.5263, 0.2461], ["O", "4e", 0.0537, 0.1187, 0.9839], ["O", "4e", 0.0848, 0.6746, 0.7939], ["O", "4e", 0.1282, 0.2167, 0.405], ["O", "4e", 0.1993, 0.746, 0.5824], ["O", "4e", 0.2488, 0.5057, 0.1003], ["O", "4e", 0.2951, 0.5716, 0.3681], ["O", "4e", 0.4287, 0.2279, 0.6405], ["O", "4e", 0.4564, 0.0986, 0.274], ["O", "4e", 0.5013, 0.5654, 0.6763]], "relaxed_in": "r²SCAN", "starting_structure": "a calculated one from the Materials Project"}, "values": {"band_gap_eV": 7.54, "gap_type": "direct", "valence_top_at": "Γ", "conduction_bottom_at": "Γ", "least_direct_gap_eV": 7.54, "band_gap_with_spin_orbit_eV": 7.54}, "ground_state": {"method": "r²SCAN", "program": "dft", "energy_above_hull_meV_per_atom": 0, "band_gap_eV": 6.34, "magnetic_order": "none"}, "notes_on_the_results": {"notes": ["Spin–orbit coupling doesn't change the gap in r²SCAN on this structure, and so is taken not to change HSE06's."], "on_the_method": {"known_error": "In our tests on 19 crystals other than halides to which it gave over 6 eV, HSE06 missed the measured gap, mostly an edge of absorption, by 0.65 eV on average, and was usually too narrow."}}, "run_times": {"this_property": ["HSE06 single point with band energies (68 atoms, 8 k-points, bands at 4 k-points): 31 s on 32 vCPUs (AMD EPYC).", "r²SCAN+SOC single point with band energies (68 atoms, 12 k-points, with a search for the band edges over many further k-points): 41 s on 16 vCPUs (AMD EPYC).", "Together these used 27 vCPU-minutes.", "Of these, the runs added for a study of the band edges with spin–orbit coupling (methods run: r²SCAN+SOC) used 11 vCPU-minutes.", "A calculation may also rest on runs that weren't added for it."]}}